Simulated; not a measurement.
{"formula": "Ca2BiInO6", "space_group": "P2_1/c", "property": "relaxed structure and formation energy", "method": {"name": "r²SCAN", "program": "dft", "known_error": "On oxides and halides in our tests, it missed measured formation enthalpies by 0.07 eV per atom and volumes by 1% on average. Its competing phases and elements may have used any of our builds. Put on one zero, their energies agreed within 0.13 meV per atom in nine of ten, but about one magnetic run in fifty ended in another state."}, "notes": ["A learned potential took the relaxation's first steps, and DFT finished it. No distortion of lower symmetry was looked for, except any that an order of spins or orbitals brings, so the crystal may be unstable against one.", "The values with spin–orbit coupling rest on a further run, with no atom moved. All the others leave it out. In our tests on four compounds of Pb, formation energies lay 0.12 eV per atom below measured enthalpies on average without the coupling, and 0.03 below with it.", "The hull is built from a list of measured and predicted phases of these elements, in the same method. Most of those were relaxed by a learned potential and then loosely by DFT, which in a few left the potential's cell as it was.", "Without spin–orbit coupling, which lowers free atoms of Tl, Pb, Bi and Po, the cohesive energy is too high.", "A label such as O1 counts that element's sites, in the structure's order.", "Our list of phases has no other structure of this formula, so none was compared.", "The gap of an oxide of Zn, Cd, In or tetravalent Sn in r²SCAN is often half the real one."], "values": {"formation_energy_eV_per_atom": -2.17, "energy_above_hull_meV_per_atom": 0, "cohesive_energy_eV_per_atom": 4.76, "band_gap_eV": 1.9, "gap_is_direct": true, "least_direct_gap_eV": 1.9, "density_g_per_cm3": 6.29, "volume_Å3_per_atom": 13.2, "magnetic_order": "none", "formation_energy_with_spin_orbit_eV_per_atom": -2.122, "band_gap_with_spin_orbit_eV": 1.91, "least_direct_gap_with_spin_orbit_eV": 1.91, "dimensions_of_bonding": 3, "is_polar": false, "nearest_neighbours_Å": {"Bi–O": 2.1, "In–O": 2.15, "Ca–O": 2.33}, "neighbours": {"Ca": "8 O at 2.33 to 2.94 Å [1 more O at 3.43 Å]", "Bi": "6 O (4 at 2.10 and 2 at 2.11 Å) [BiO₆ octahedron]", "In": "6 O (2 at 2.15, 2 at 2.17 and 2 at 2.18 Å) [InO₆ octahedron, angles 86 to 94°]", "O1": "1 Bi at 2.11 Å, 1 In at 2.18 Å and 2 Ca at 2.33 and 2.40 Å", "O2": "1 Bi at 2.10 Å, 1 In at 2.17 Å and 3 Ca (1 at 2.35, 1 at 2.62 and 1 at 2.94 Å)", "O3": "1 Bi at 2.10 Å, 1 In at 2.15 Å and 3 Ca (1 at 2.35, 1 at 2.66 and 1 at 2.86 Å)"}, "shortest_distances_of_other_pairs_Å": {"Ca–In": 3.26, "Ca–Bi": 3.28, "Ca–Ca": 3.92}, "lowest_mixture_of_other_formulas": [{"formula": "Ca4Bi2O9", "space_group": "P2_1/c", "share_of_atoms": 0.75, "formation_energy_eV_per_atom": -2.258, "structure_is_by_analogy": true}, {"formula": "In2O3", "space_group": "Ia-3", "share_of_atoms": 0.25, "formation_energy_eV_per_atom": -1.851, "structure_is_from": "the Materials Project"}], "energy_above_that_mixture_meV_per_atom": -13}, "structure": {"cell": {"a": 5.609, "b": 5.832, "c": 9.799, "beta": 124.58}, "sites": [["Ca", "4e", 0.2692, 0.0585, 0.752], ["Bi", "2a", 0, 0, 0], ["In", "2d", 0.5, 0, 0.5], ["O", "4e", 0.1275, 0.0522, 0.246], ["O", "4e", 0.2544, 0.7022, 0.0651], ["O", "4e", 0.3628, 0.1935, 0.0591]], "relaxed_in": "r²SCAN", "before_relaxation": {"source": "a calculated one from the Alexandria database", "space_group": "P2_1/c", "cell": {"a": 5.693, "b": 5.911, "c": 9.935, "beta": 124.56}, "sites": [["Ca", "4e", 0.2702, 0.0578, 0.7528], ["Bi", "2a", 0, 0, 0], ["In", "2d", 0.5, 0, 0.5], ["O", "4e", 0.1239, 0.0567, 0.2466], ["O", "4e", 0.2588, 0.7017, 0.0682], ["O", "4e", 0.3659, 0.1943, 0.0612]]}}, "notes_on_the_results": {"notes": ["Through its 8 O, Ca shares faces with 1 Bi and 1 In, edges with 4 Ca, 2 Bi and 2 In, and corners with 6 Ca, 1 Bi and 1 In. Through its 6 O, Bi shares faces with 2 Ca, edges with 4 Ca, and corners with 2 Ca and 6 In. Through its 6 O, In shares faces with 2 Ca, edges with 4 Ca, and corners with 2 Ca and 6 Bi.", "The formation energy is relative to fcc Ca, rhombohedral Bi, tetragonal In and O₂ molecules.", "The relaxed crystal is itself among the listed phases, one from Alexandria.", "No moments survive from a start with parallel spins.", "The band gap is direct, at Γ. The valence bands are as high at the zone-boundary point k = (0.5, 0.5, −0.5), to within 0.01 eV. Here k is in the reciprocal axes of the conventional cell."]}, "run_times": {"relaxation_and_ground_state": ["The learned potential PET-MAD, first guess at the structure, which DFT may not use (20 atoms): 9 s on 4 vCPUs (AMD EPYC).", "r²SCAN single point, 2 runs (20 atoms): 9 s (24 k-points) and 18 s (36 k-points, spin-polarised) on 4 vCPUs (AMD EPYC).", "r²SCAN single point (20 atoms, 150 k-points): 11 s on 16 vCPUs (AMD EPYC).", "r²SCAN relaxation (20 atoms, 36 k-points, 4 steps): 10 s on 16 vCPUs (AMD EPYC).", "r²SCAN single point with band energies (20 atoms, 36 k-points, bands at 96 k-points): 10 s on 16 vCPUs (AMD EPYC).", "r²SCAN single point with band energies (20 atoms, 36 k-points, bands at 25 k-points): 16 s on 4 vCPUs (AMD EPYC).", "r²SCAN+SOC single point with band energies (20 atoms, 24 k-points, bands at 13 k-points): 13 s on 16 vCPUs (AMD EPYC).", "Together these used 15 vCPU-minutes."]}}